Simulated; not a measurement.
{"subject": "wurtzite CdSe with Cl on 6.25% of the Se sites (1.1×10²¹ cm⁻³)", "series": ["Dopants on 6.25% of the Se sites of wurtzite CdSe (1.1×10²¹ cm⁻³)", "Cl on Se in wurtzite CdSe"], "host": {"name": "wurtzite CdSe", "space_group": "P6_3mc", "conventional_vectors_ang": {"a": [2.158, 3.738, 0.0], "b": [2.158, -3.738, 0.0], "c": [0.0, 0.0, -7.043]}, "about": "Its lattice was relaxed beforehand in our DFT code, with r²SCAN+rVV10.", "conduction_edge_at": "Γ", "valence_edge_at": "Γ"}, "cell": {"about": "One neutral dopant in a periodic cell with the undoped lattice, so the dopants form an ordered array, all of them substitutional, with no pairs, clusters or compensating defects. It doesn't show whether so much can be dissolved, or how much of it would be active in a real sample. In particular, one neutral dopant can't form a negative DX centre by taking another's electron.", "formula": "Cd16Se15Cl", "nearest_dopants_apart_ang": 8.6, "vectors_ang": [[4.316, -7.476, 0.0], [-4.316, -7.476, 0.0], [0.0, 0.0, -14.086]]}, "structure": {"method": "r²SCAN in VASP 6.6.1 (our patched build), on a k-mesh of 3×3×3, through Γ, with our own optimiser. PBEsol first relaxed 6 starts with no symmetry in a cell of 72 atoms: the dopant on its site, with its neighbours moved out or in, with a bond broken in either of two ways, and shaken. r²SCAN then relaxed the lowest few there, each with the symmetry that it nearly had, and the best once more with no symmetry and a bond stretched. The lowest, and up to three others that might be lower at this concentration, were then relaxed in this cell. A form with less symmetry is taken only if it's lower by about 0.03 eV. In r²SCAN, a dopant whose valence differs from the replaced atom's began with a moment, and unless one is given lost it, or was lower without it. A hybrid's own relaxation, which wasn't run, might trap a carrier that this leaves free.", "site": "Se site, beside 4 Cd", "point_group": "3m", "keeps_the_site's_symmetry": true, "dopant's_move_ang": 0.03, "bonds_ang": ["Cd 2.761", "Cd 2.761", "Cd 2.761", "Cd 2.770"], "the_replaced_atom's_bonds_ang": ["Cd 2.641", "Cd 2.641", "Cd 2.641", "Cd 2.646"], "atoms_near_the_dopant_ang": ["Cl 0.000 0.000 0.000", "Cd 0.000 2.603 0.919", "Cd -2.254 -1.301 0.919", "Cd 2.254 -1.301 0.919", "Cd 0.000 0.000 -2.770"]}, "lattice_strain": {"method": "r²SCAN in VASP 6.6.1 (our patched build): the doped cell's stress, less the undoped cell's and corrected for the plane waves' cutoff and the forces left on its atoms, over the host's stiffness. This is the strain that would free the cell, to first order, averaged over the dopant's orientations. It includes the free carriers' own effect. The bands below are at the undoped lattice, and the gap's further change is the undoped host's under this strain, in r²SCAN.", "known_error": "Against measured lattices, for 17 dopants in Si, Ge, diamond, GaAs, GaSb and two oxides, the median error in the strain over the dopants' density was 0.25 Å³, or 9%, with every sign right, which passed our check. In those oxides, Nb's in SrTiO₃ was 1% too large, and Sn's in In₂O₃ 37% too small. It has no layered host.", "mean_linear_strain_percent": 0.366, "by_axis_percent": {"across c": 0.333, "along c": 0.434}, "linear_strain_over_the_dopants'_density_ang3": 3.33, "gap's_further_change_eV": -0.028}, "bands": {"method": "Each method is a self-consistent run in VASP 6.6.1 (our patched build) on the structure above, with a Gaussian smearing of 0.08 eV and no spin–orbit coupling. Our own script unfolds its orbitals by projecting them on the host's Bloch states. A doped cell's band edge is where most of the weight of the host's edge state has gone, so the dopant's own states may lie in the gap beyond it. Where the dopant splits degenerate states, an edge or valley is the mean of those that fold onto one k-point of the cell. Changes are from the same cell with no dopant, and an edge's own shift is against the mean potential at the cores of the host's atoms beyond the dopant's neighbours. A share on an atom is that of the weight within all the atoms' spheres. Carriers count as free where over half of their orbital (or 35%, if that gives a whole number of them) lies on the host's few states nearest the edge, or nearly all on its nearest dozen, and the edge itself holds some. Two filled orbitals that share one such state evenly count as one. The plane waves reach 330 eV, with the PAW files Cd_GW, Cl_GW and Se_GW. The undoped host's Fermi surface for that many carriers comes from fine k-meshes of its primitive cell, in the same method, at 0 K, and gives the rigid bands' values. The unfolded band's shift and slope at one pair of k-points then give the values with the dopant, and those with the same carriers in a uniform background in its place. Those points lie away from the array's Bragg planes, on HSE06's surface for the nearest of 0.5, 1, 2 or 3 carriers in the cell. An ordered array also slows an orbital just by mixing in the host's states that it folds nearby, as a random alloy wouldn't. So the slope is divided by that which the same mixture of up to 14 of the nearest would have in the rigid bands. The Fermi level and the edges keep the array's repulsion between those states, except among nearly level ones, whose mean is taken. The optical mass is ne²/ε₀ωp², with ωp unscreened, so a measured plasma edge lies lower by about √ε∞. It has no enhancement by phonons. None of these functionals has the carriers' dynamical screening, which narrows a real doped crystal's gap, and only the hybrid has part of their exchange. The absorption edge is the lowest vertical transition that the carriers don't block, whether or not it's allowed, with no excitons or band tails. The band that holds no carriers is taken to shift as its edge does. The array folds host states near the conduction edge onto each other, and the dopant's self-consistent potential mixes them. The scattering potential is the root-mean-square matrix element between those that first become nearly level, about 0.98 eV from the edge and 0.45 Å⁻¹ apart, times the cell's volume. Where a second band is nearly level at the same wavevector, the mean includes the element with it too, which may be zero by symmetry. In the Born approximation the rate of scattering between them goes as its square. It isn't a mobility, and says nothing of scattering between other states. It's left out where the dopant mixes them strongly with further levels.", "known_error": "The masses missed our check against measured plasma energies: for 10 pairs of host and dopant, HSE06's median error was 32%, and the meta-GGAs' 19 to 34%. In HSE06, Mo in In₂O₃ got no mass, and counts as a miss. P in Ge was within 1%, Sn in In₂O₃ about 10% too light, C in GaAs 45% too heavy, and Nb in SrTiO₃ 65% too light. Two labs' masses for Al in ZnO themselves differ by a factor of 1.8. The rise of the absorption edge, or of the Fermi level over the valence edge, missed our check: for 10 donors in oxides and GaN, HSE06's was always above the measured one, by a median of 0.24 eV, or 82%, and the meta-GGAs' by 0.23 to 0.29 eV. It had the right order in 39 of the 41 pairs of one lab's samples that differ by over 0.05 eV. The gap's narrowing by carriers missed our check: for Si in β-Ga₂O₃ and Zn in GaAs, HSE06 gave only about 12% of that inferred from measurements, and the meta-GGAs about 5%. In our tests on F in ZnO and Al in Si, a cutoff of 620 eV with finer grids moved the meta-GGAs' change of gap, Fermi level and mass by at most 1%. For Al in 54 atoms of Si, a finer k-mesh moved HSE06's by 3%, 1% and under 1%. The array's shape matters. For 147 dopants in two shapes of cell, scaled to one concentration, r²SCAN's change of gap differed by a median of 0.012 eV (28% of it), and for one in ten by over 0.04 eV, or more than its own size. Between two shapes of cell, for 120 donors and acceptors in r²SCAN, the dopant's effect on the Fermi level differed by a median of 0.006 eV (2% of its depth), and for one in ten by over 0.04 eV (9%). Its effect on the mass differed by under 4% of the mass for nine in ten.", "HSE06, a screened hybrid": {"k_mesh": "2×2×2, shifted off Γ", "spin": "It was run without spin.", "outcome": "Each dopant gives 1 free electron to the host's conduction band, or 1.1×10²¹ cm⁻³.", "undoped_gap_eV": 1.565, "gap_change_eV": -0.173, "conduction_edge": {"shift_eV": -0.235, "weight_kept_percent": 98, "on_the_dopant_percent": 2.3}, "valence_edge": {"shift_eV": -0.062, "weight_kept_percent": 87, "on_the_dopant_percent": 0.3}, "free_electrons": {"with_the_dopant": {"fermi_level_above_the_conduction_edge_eV": 1.495, "fermi_level_above_the_valence_edge_eV": 2.887, "absorption_edge's_rise_eV": 1.393, "optical_mass_in_electron_masses": 0.44, "unscreened_plasma_energy_eV": 1.86}, "undoped_in_a_uniform_background": {"gap_change_eV": -0.128, "fermi_level_above_the_conduction_edge_eV": 1.591, "absorption_edge's_rise_eV": 1.534, "optical_mass_in_electron_masses": 0.432, "unscreened_plasma_energy_eV": 1.87}, "undoped_with_rigid_bands": {"fermi_level_above_the_conduction_edge_eV": 1.535, "absorption_edge's_rise_eV": 1.606, "optical_mass_in_electron_masses": 0.442, "optical_mass_by_axis": {"across c": 0.453, "along c": 0.422}, "unscreened_plasma_energy_eV": 1.85, "states_at_the_fermi_level_per_eV_cm3": 2e+21}}, "band_at_the_fermi_surface": {"slope_over_the_undoped_band's": 1.01, "with_only_the_seven_nearest_put_down_to_the_array": 1.0, "with_the_array's_own_slowing": 0.98, "weight_kept_percent": 90, "on_the_dopant_percent": 4.9, "mostly_in_its_shell": "p", "on_the_replaced_atom_when_undoped_percent": 3.4}, "scattering_potential_for_electrons_eV_ang3": 61.0}, "r²SCAN, a meta-GGA": {"k_mesh": "6×6×6, shifted off Γ", "spin": "It was run without spin.", "outcome": "Each dopant gives 1 free electron to the host's conduction band, or 1.1×10²¹ cm⁻³.", "undoped_gap_eV": 1.12, "gap_change_eV": -0.1, "conduction_edge": {"shift_eV": -0.157, "weight_kept_percent": 98, "on_the_dopant_percent": 2.2}, "valence_edge": {"shift_eV": -0.056, "weight_kept_percent": 86, "on_the_dopant_percent": 0.3}, "free_electrons": {"with_the_dopant": {"fermi_level_above_the_conduction_edge_eV": 1.416, "fermi_level_above_the_valence_edge_eV": 2.436, "absorption_edge's_rise_eV": 1.372, "optical_mass_in_electron_masses": 0.478, "unscreened_plasma_energy_eV": 1.78}, "undoped_in_a_uniform_background": {"gap_change_eV": -0.033, "fermi_level_above_the_conduction_edge_eV": 1.508, "absorption_edge's_rise_eV": 1.532, "optical_mass_in_electron_masses": 0.469, "unscreened_plasma_energy_eV": 1.8}, "undoped_with_rigid_bands": {"fermi_level_above_the_conduction_edge_eV": 1.498, "absorption_edge's_rise_eV": 1.555, "optical_mass_in_electron_masses": 0.469, "optical_mass_by_axis": {"across c": 0.48, "along c": 0.449}, "unscreened_plasma_energy_eV": 1.8, "states_at_the_fermi_level_per_eV_cm3": 2.2e+21}, "rigid_bands'_change_with_spin_orbit_coupling": {"fermi_level's_depth_eV": 0.001, "optical_mass_percent": 0}}, "band_at_the_fermi_surface": {"slope_over_the_undoped_band's": 0.98, "with_only_the_seven_nearest_put_down_to_the_array": 0.97, "with_the_array's_own_slowing": 0.95, "weight_kept_percent": 89, "on_the_dopant_percent": 5.0, "mostly_in_its_shell": "p", "on_the_replaced_atom_when_undoped_percent": 3.4}, "scattering_potential_for_electrons_eV_ang3": 54.0}, "TASK, a meta-GGA made for band gaps": {"k_mesh": "6×6×6, shifted off Γ", "spin": "It was run without spin.", "outcome": "Each dopant gives 1 free electron to the host's conduction band, or 1.1×10²¹ cm⁻³.", "undoped_gap_eV": 2.083, "gap_change_eV": -0.134, "conduction_edge": {"shift_eV": -0.186, "weight_kept_percent": 98, "on_the_dopant_percent": 2.0}, "valence_edge": {"shift_eV": -0.051, "weight_kept_percent": 86, "on_the_dopant_percent": 0.2}, "free_electrons": {"with_the_dopant": {"fermi_level_above_the_conduction_edge_eV": 1.278, "fermi_level_above_the_valence_edge_eV": 3.227, "absorption_edge's_rise_eV": 1.196, "optical_mass_in_electron_masses": 0.486, "unscreened_plasma_energy_eV": 1.77}, "undoped_in_a_uniform_background": {"gap_change_eV": -0.087, "fermi_level_above_the_conduction_edge_eV": 1.375, "absorption_edge's_rise_eV": 1.339, "optical_mass_in_electron_masses": 0.468, "unscreened_plasma_energy_eV": 1.8}, "undoped_with_rigid_bands": {"fermi_level_above_the_conduction_edge_eV": 1.351, "absorption_edge's_rise_eV": 1.403, "optical_mass_in_electron_masses": 0.473, "optical_mass_by_axis": {"across c": 0.491, "along c": 0.44}, "unscreened_plasma_energy_eV": 1.79, "states_at_the_fermi_level_per_eV_cm3": 2.2e+21}}, "band_at_the_fermi_surface": {"slope_over_the_undoped_band's": 0.97, "with_only_the_seven_nearest_put_down_to_the_array": 0.97, "with_the_array's_own_slowing": 0.94, "weight_kept_percent": 89, "on_the_dopant_percent": 4.2, "mostly_in_its_shell": "p", "on_the_replaced_atom_when_undoped_percent": 3.0}, "scattering_potential_for_electrons_eV_ang3": 67.0}, "LAK, a meta-GGA made for gaps and bonding": {"k_mesh": "6×6×6, shifted off Γ", "spin": "It was run without spin.", "outcome": "Each dopant gives 1 free electron to the host's conduction band, or 1.1×10²¹ cm⁻³.", "undoped_gap_eV": 1.469, "gap_change_eV": -0.113, "conduction_edge": {"shift_eV": -0.169, "weight_kept_percent": 97, "on_the_dopant_percent": 2.4}, "valence_edge": {"shift_eV": -0.056, "weight_kept_percent": 86, "on_the_dopant_percent": 0.3}, "free_electrons": {"with_the_dopant": {"fermi_level_above_the_conduction_edge_eV": 1.332, "fermi_level_above_the_valence_edge_eV": 2.688, "absorption_edge's_rise_eV": 1.3, "optical_mass_in_electron_masses": 0.478, "unscreened_plasma_energy_eV": 1.78}, "undoped_in_a_uniform_background": {"gap_change_eV": -0.008, "fermi_level_above_the_conduction_edge_eV": 1.422, "absorption_edge's_rise_eV": 1.495, "optical_mass_in_electron_masses": 0.471, "unscreened_plasma_energy_eV": 1.79}, "undoped_with_rigid_bands": {"fermi_level_above_the_conduction_edge_eV": 1.42, "absorption_edge's_rise_eV": 1.501, "optical_mass_in_electron_masses": 0.47, "optical_mass_by_axis": {"across c": 0.481, "along c": 0.451}, "unscreened_plasma_energy_eV": 1.8, "states_at_the_fermi_level_per_eV_cm3": 2.1e+21}}, "band_at_the_fermi_surface": {"slope_over_the_undoped_band's": 0.98, "with_only_the_seven_nearest_put_down_to_the_array": 0.97, "with_the_array's_own_slowing": 0.94, "weight_kept_percent": 87, "on_the_dopant_percent": 5.3, "mostly_in_its_shell": "p", "on_the_replaced_atom_when_undoped_percent": 3.3}, "scattering_potential_for_electrons_eV_ang3": 79.0}, "agreement": "The methods agree on the number of free carriers. At the undoped lattice the gap narrows in HSE06, r²SCAN, TASK and LAK. Against the rigid bands', the optical mass changes by no more than 8% in HSE06, r²SCAN, TASK and LAK."}, "run_times": ["PBEsol relaxation of a doped cell in VASP, 6 runs (72 atoms): 318 to 655 s each on 16 vCPUs (AMD EPYC).", "r²SCAN relaxation of a doped cell in VASP, 2 runs (72 atoms): 1,318 to 2,307 s each on 32 vCPUs (AMD EPYC).", "r²SCAN relaxation of a doped cell in VASP (32 atoms): 521 s on 16 vCPUs (AMD EPYC).", "r²SCAN bands of the doped cell in VASP (32 atoms): 548 s on 32 vCPUs (AMD EPYC).", "r²SCAN stress of the doped cell in VASP (32 atoms): 1,229 s on 16 vCPUs (AMD EPYC).", "r²SCAN stress of the undoped cell in VASP (32 atoms): 747 s on 16 vCPUs (AMD EPYC).", "r²SCAN bands of the undoped cell in VASP (32 atoms): 385 s on 32 vCPUs (AMD EPYC).", "r²SCAN bands of the undoped cell with carriers in a uniform background in VASP (32 atoms): 403 s on 32 vCPUs (AMD EPYC).", "TASK bands of the doped cell in VASP (32 atoms): 512 s on 32 vCPUs (AMD EPYC).", "TASK bands of the undoped cell in VASP (32 atoms): 363 s on 32 vCPUs (Intel Xeon).", "TASK bands of the undoped cell with carriers in a uniform background in VASP (32 atoms): 310 s on 32 vCPUs (AMD EPYC).", "LAK bands of the doped cell in VASP (32 atoms): 565 s on 32 vCPUs (AMD EPYC).", "LAK bands of the undoped cell in VASP (32 atoms): 450 s on 32 vCPUs (AMD EPYC).", "LAK bands of the undoped cell with carriers in a uniform background in VASP (32 atoms): 341 s on 32 vCPUs (Intel Xeon).", "HSE06 bands of the doped cell in VASP (32 atoms): 1,077 s on 32 vCPUs (AMD EPYC).", "HSE06 bands of the undoped cell in VASP (32 atoms): 1,038 s on 32 vCPUs (Intel Xeon).", "HSE06 bands of the undoped cell with carriers in a uniform background in VASP (32 atoms): 876 s on 32 vCPUs (AMD EPYC)."]}